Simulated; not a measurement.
{"formula": "Rb4As2O7", "space_group": "C2", "property": "refractive index and optical absorption", "method": {"name": "r²SCAN by independent particles, moved to HSE06's gap, without excitons, local fields, phonons or spin–orbit coupling", "program": "dft", "known_error": "In our tests on 54 crystals with direct gaps over 1.2 eV, it missed the refractive index measured below the gap by 3% on average, while Abbe numbers were about a quarter too high, and absorption near the edge was often only half the measured."}, "notes": ["The remaining notes are on the crystal's structure and ground state.", "The gap in r²SCAN is typically 20 to 30% too narrow, by our tests."], "structure": {"cell": {"a": 10.443, "b": 6.607, "c": 7.419, "beta": 104.62}, "sites": [["Rb", "2a", 0, 0, 0], ["Rb", "2b", 0, 0.9984, 0.5], ["Rb", "4c", 0.1773, 0.4818, 0.7086], ["As", "4c", 0.1293, 0.4981, 0.1993], ["O", "2a", 0, 0.4252, 0], ["O", "4c", 0.0747, 0.7028, 0.2897], ["O", "4c", 0.133, 0.2916, 0.3317], ["O", "4c", 0.2332, 0.041, 0.8699]], "relaxed_in": "r²SCAN", "starting_structure": "a guess, made by putting other elements into another crystal's structure, and relaxing or resizing it with learned potentials"}, "values": {"refractive_index_at_long_wavelengths": 1.62, "electronic_permittivity": 2.62, "refractive_index_at_589_nm": 1.64, "refractive_index_at_589_nm_by_polarisation": {"at 38° from c": 1.62, "along b": 1.64, "at 24° from a": 1.65}, "birefringence_at_long_wavelengths": 0.023, "birefringence_at_589_nm": 0.023, "abbe_number": 54, "onset_of_direct_absorption_at_1_per_μm_eV": 6.12, "onset_above_band_gap_eV": 0.67, "onset_of_direct_absorption_at_10_per_μm_eV": 6.59, "direct_absorption_at_589_nm_per_μm": 0, "efficiency_of_an_ideal_solar_cell_0.5_μm_thick_by_direct_absorption_percent": 0.0}, "ground_state": {"method": "r²SCAN", "program": "dft", "energy_above_hull_meV_per_atom": 0, "magnetic_order": "none"}, "notes_on_the_results": {"notes": ["Every transition is moved up by 1.14 eV, which makes the least direct gap 5.47 eV, as in HSE06. That is also its band gap, to within 0.02 eV.", "The transition across r²SCAN's least direct gap, at Γ, is weak: its Kane energy 2|p|²/m is 0.03 eV, as a mean over polarisations. The first transition at that point whose mean Kane energy is 1 eV or more lies 0.64 eV higher.", "Direct absorption that is under 1 per μm, but can still matter in a thick piece, begins at the least direct gap of 5.47 eV.", "Some polarisation reaches 1 per μm at 6.09 eV, and at 6.35 eV all of them do, a spread of 0.26 eV. The first polarisation lies at 36° from a and the last at 19° from a, 55° apart.", "Up to 12 eV, the mean ε₂, smoothed by 0.1 eV, has peaks of 2.6 at 7.6 eV, 2.2 at 8.6 eV, 2.2 at 10.0 eV and 2.1 at 11.3 eV.", "The onsets share the error of HSE06's gap. In our tests on crystals other than halides to which it gave 4 to 6 eV, HSE06 missed 14 measured band gaps by 0.4 eV on average, nearly always too narrow, and 28 edges of absorption by as much, either way.", "The remaining notes are on the crystal's structure and ground state.", "The crystal's relaxation began in space group P1 with 13 atoms in the primitive cell, and ended within 0.03 Å of the higher symmetry of space group C2."]}, "run_times": {"this_property": ["HSE06 single point with band energies (13 atoms, 3×3×3 k-mesh, bands at 8 k-points): 39 s on 16 vCPUs (Intel Xeon).", "r²SCAN single point with independent-particle optics (13 atoms, 80 k-points, 103 bands, k·p interpolation between the k-points): 1.7 min on 4 vCPUs (Intel Xeon).", "r²SCAN single point with independent-particle optics (13 atoms, 80 k-points, 1 k-point for the optics, 27 empty bands): 54 s on 4 vCPUs (Intel Xeon).", "Together these used 21 vCPU-minutes."]}}